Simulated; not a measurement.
{"formula": "Sr8Sb4OF2", "space_group": "I4/mmm", "property": "Seebeck coefficient against doping and temperature", "of": {"carriers": "electrons"}, "method": {"name": "Boltzmann equation at a constant relaxation time, on r²SCAN's bands with spin–orbit coupling and without rVV10", "program": "The DFT code and BoltzTraP2 26.3.1", "known_error": "In our only tests with gaps over 1 eV in r²SCAN, on three oxides and TiCoSb, whose gaps reach 2.2 eV, it fell short of all 14 measured coefficients, typically by a third. Our checks add no k-points between the lines that a note describes, so a value can occasionally be off by several times what they show, above all where many bands cross near an edge, as in a supercell."}, "notes": ["Each mass is that of one parabolic band with as many electrons and the same conductivity or Seebeck coefficient.", "While one sign of carrier conducts, the coefficient depends on how the relaxation time changes with energy, and not on its length. The second set of values has scattering in proportion to the density of states, which in doped crystals missed measurements by more, nearly always falling short, and sometimes had the wrong sign.", "The highest power factor is sought among the dopings of 10¹⁷ to 10²¹ per cm³ that give the coefficient the carriers' own sign, and leave the Fermi level within 0.5 eV of the gap.", "Doping only moves the Fermi level in the static crystal's bands, which is crude at 10²¹ per cm³. Phonon drag and polarons are left out, and whether the crystal can be so doped or so heated isn't calculated.", "The remaining notes are on the crystal's structure and ground state.", "The gap in r²SCAN+rVV10 is typically 20 to 30% too narrow, by our tests.", "With spin–orbit coupling a gap in r²SCAN+rVV10 is usually too narrow, so it needn't be nearer the real one than the gap without."], "caution": "Some of these results are doubtful; see the notes after them.", "values": {"net_doping_per_cm3": [1e+18, 1e+19, 1e+20, 1e+21], "seebeck_coefficient_microvolt_per_K": {"300 K": [-372, -195, -88, -20], "600 K": [-505, -313, -149, -43], "900 K": [-570, -376, -194, -67]}, "seebeck_coefficient_with_scattering_by_density_of_states_microvolt_per_K": {"300 K": [-294, -106, -38, 19], "600 K": [-404, -213, -80, 17], "900 K": [-477, -284, -120, 8]}, "seebeck_coefficient_by_axis_microvolt_per_K": {"a": {"300 K": [-375, -199, -89, -21], "600 K": [-508, -315, -150, -43], "900 K": [-572, -377, -194, -66]}, "c": {"300 K": [-322, -132, -51, null], "600 K": [-442, -252, -132, null], "900 K": [-532, -339, -181, null]}}, "conductivity_over_relaxation_time_1e18_per_ohm_m_s": {"300 K": [0.095, 0.87, 5.8, 37], "600 K": [0.068, 0.66, 5.6, 37], "900 K": [0.057, 0.57, 5.2, 35]}, "conductivity_over_relaxation_time_by_axis_1e18_per_ohm_m_s": {"a": {"300 K": [0.13, 1.2, 8.5, 55], "600 K": [0.098, 0.95, 8.1, 54], "900 K": [0.083, 0.82, 7.6, 51]}, "c": {"300 K": [0.019, 0.15, 0.36, null], "600 K": [0.0082, 0.074, 0.41, null], "900 K": [0.0054, 0.052, 0.4, null]}}, "undoped_seebeck_coefficient_microvolt_per_K": {"600 K": -192, "900 K": -137}, "undoped_seebeck_coefficient_with_scattering_by_density_of_states_microvolt_per_K": {"600 K": -410, "900 K": -235}, "undoped_seebeck_coefficient_by_axis_microvolt_per_K": {"a": {"600 K": -172, "900 K": -126}, "c": {"600 K": -964, "900 K": -644}}, "undoped_conductivity_over_relaxation_time_1e18_per_ohm_m_s": {"600 K": 4.8e-05, "900 K": 0.0037}, "undoped_conductivity_over_relaxation_time_by_axis_1e18_per_ohm_m_s": {"a": {"600 K": 7e-05, "900 K": 0.0054}, "c": {"600 K": 3.6e-06, "900 K": 0.00023}}, "undoped_carriers_of_each_sign_per_cm3": {"600 K": 410000000000000.0, "900 K": 3.7e+16}, "fermi_level_above_the_conduction_band_bottom_eV": {"300 K": [-0.04, 0.03, 0.13, 0.49], "600 K": [-0.16, -0.04, 0.11, 0.47], "900 K": [-0.31, -0.13, 0.08, 0.44]}, "conductivity_mass_in_electron_masses": {"300 K": [0.3, 0.33, 0.48, 0.76], "600 K": [0.42, 0.43, 0.51, 0.77], "900 K": [0.49, 0.5, 0.54, 0.81]}, "seebeck_mass_in_electron_masses": {"300 K": [0.39, 0.43, 0.67, 0.67], "600 K": [0.55, 0.56, 0.65, 0.72], "900 K": [0.61, 0.62, 0.65, 0.76]}, "highest_power_factor_over_relaxation_time_1e10_W_per_m_K2_s": {"300 K": 4.6, "600 K": 12, "900 K": 21}, "doping_at_that_power_factor_per_cm3": {"300 K": 7e+19, "600 K": 1e+20, "900 K": 2e+20}, "seebeck_coefficient_at_that_power_factor_microvolt_per_K": {"300 K": -103, "600 K": -137, "900 K": -151}, "gap_of_these_bands_eV": 1.16}, "structure": {"cell": {"a": 4.909, "c": 35.729}, "sites": [["Sr", "4c", 0, 0.5, 0], ["Sr", "4d", 0, 0.5, 0.25], ["Sr", "4e", 0, 0, 0.0828], ["Sr", "4e", 0, 0, 0.3407], ["Sb", "4e", 0, 0, 0.1781], ["Sb", "4e", 0, 0, 0.4333], ["O", "2a", 0, 0, 0], ["F", "4e", 0, 0, 0.2715]], "relaxed_in": "r²SCAN+rVV10", "starting_structure": "a calculated one, made by putting other elements into a structure from the Materials Project or the Crystallography Open Database and relaxing it with the learned potential PET-OMat"}, "ground_state": {"method": "r²SCAN+rVV10", "program": "dft", "energy_above_hull_meV_per_atom": 17, "magnetic_order": "none"}, "notes_on_the_results": {"notes": ["The bands have a gap of 1.16 eV, against a gap of 1.33 eV without spin–orbit coupling.", "The sums count the calculated bands' states within 1.2 eV of the band edges, with BoltzTraP2's limit on the Fermi function's argument (fd._FD_XMAX) set to 60. For the second set, our script finds the mean squared velocity at each energy in bins of 0.005 meV, on up to eight randomly shifted k-meshes.", "BoltzTraP2 interpolated the bands from 189 k-points that symmetry leaves distinct, and misses further points near the edges by about 1 meV. The crystal's lattice planes lie up to 17.9 Å apart, so each k-point near a band edge was put on a line of 16 across the zone, at right angles to those planes. As a check, the sums were repeated with lines of half as many, and with a Fourier series that is smoother from one line to the next, each time with other random shifts. That changes the given tables of Seebeck coefficients and conductivities by 4% or less, with a coefficient's size taken as at least 86 μV/K and at most 500. Any that it changes by over 5%, or doesn't give, is null, as is an axis's coefficient wherever its conductivity is. So is any mass or power factor that rests on one, or itself changes by over 10%, or whose best doping isn't settled.", "The undoped values hang on the gap, and the coefficient above all on the assumption that electrons and holes have the same relaxation time. At 600 and 900 K they hold only for a perfect crystal, since a real one's defects can outnumber so few carriers. At 300 K so few carriers cross the gap that they aren't given.", "The values without an axis are for grains of all orientations side by side. It can conduct under 5% as well along c as it does at best, so the coefficient there is of little use, and a few carriers of the other sign can set it."]}, "run_times": {"this_property": ["r²SCAN single point, 2 runs (15 atoms): 10 s (25 k-points) and 23 s (128 k-points) on 4 vCPUs (AMD EPYC).", "r²SCAN single point with band energies, 2 runs (15 atoms, 25 k-points): 10 s (bands at 3 k-points) and 19 s (bands at 31 k-points) on 4 vCPUs (AMD EPYC).", "r²SCAN+SOC single point with band energies, 3 runs (15 atoms, 25 k-points): from 28 s (bands at 21 k-points) to 47 s (bands at 37 k-points) on 16 vCPUs (Intel Xeon), summing to 1.9 min.", "r²SCAN+SOC single point with band energies (15 atoms, 25 k-points, bands at 137 k-points): 97 s on 16 vCPUs (Intel Xeon).", "BoltzTraP2, band interpolation and Boltzmann transport, 3 runs (15 atoms, 16 bands): from 15 s (104 irreducible k-points) to 27 s (189 irreducible k-points) on 4 vCPUs (Intel Xeon), summing to 66 s.", "Together these used 64 vCPU-minutes."]}}